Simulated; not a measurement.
{"formula": "PbYInCl6", "space_group": "P-31c", "property": "effective masses", "method": {"name": "r²SCAN+rVV10 without spin–orbit coupling or phonons, as the bare bands' conductivity masses, averaged over each edge's carriers at 300 K", "program": "The DFT code and BoltzTraP2 26.3.1", "known_error": "Without spin–orbit coupling, masses in compounds of Tl, Pb, Bi, Po or At can be far off, and in our tests on two lead chalcogenides were about four times the measured ones or more."}, "notes": ["A carrier's mass is the harmonic mean over directions.", "The distance to the next band is the least at one k-point, among the states within 0.1 eV of the edge.", "Spin–orbit coupling on its heavy atoms can change the masses markedly.", "Coordinates of k are in the reciprocal axes of the conventional cell.", "The remaining notes are on the crystal's structure and ground state.", "The gap of a halide in r²SCAN+rVV10 is typically 25 to 35% too narrow, by our tests.", "With spin–orbit coupling a gap in r²SCAN+rVV10 is usually too narrow, so it needn't be nearer the real one than the gap without."], "caution": "Some of these results are doubtful; see the notes after them.", "structure": {"cell": {"a": 7.281, "c": 12.566}, "sites": [["Pb", "2c", "1/3", "2/3", 0.25], ["Y", "2d", "2/3", "1/3", 0.25], ["In", "2b", 0, 0, 0], ["Cl", "12i", 0.0253, 0.3807, 0.6294]], "relaxed_in": "r²SCAN+rVV10", "starting_structure": "a calculated one from the Alexandria database"}, "values": {"electron_mass_mₑ": 1.7, "electron_masses_by_direction_mₑ": {"in the ab plane": 1.4, "along c": 3.0}, "electron_density_of_states_mass_mₑ": 1.6, "effective_density_of_conduction_states_at_300_K_per_cm3": 5.2e+19, "conduction_bottom_at": "Γ", "distance_to_the_next_conduction_band_eV": 0.03, "hole_mass_mₑ": 2.5, "hole_masses_by_direction_mₑ": {"in the ab plane": 1.7, "along c": 48}, "hole_density_of_states_mass_mₑ": 4.3, "effective_density_of_valence_states_at_300_K_per_cm3": 2.2e+20, "valence_top_at": "Γ", "distance_to_the_next_valence_band_eV": 0.0}, "ground_state": {"method": "r²SCAN+rVV10", "program": "dft", "energy_above_hull_meV_per_atom": 55, "magnetic_order": "none"}, "notes_on_the_results": {"notes": ["Two bands meet at the valence top, to within 5 meV.", "With spin–orbit coupling the conduction bottom is at a point near k = (0.33, 0.33, 0.17), so the electrons' masses may differ from these."]}, "run_times": {"this_property": ["r²SCAN+rVV10 single point with band energies, 5 runs (18 atoms, 32 k-points): from 6 s (bands at 24 k-points) to 54 s (bands at 320 k-points) on 16 vCPUs, summing to 1.8 min.", "r²SCAN+rVV10 single point with band energies (18 atoms, 32 k-points, bands at 3 k-points): 18 s on 4 vCPUs (Intel Xeon).", "BoltzTraP2, band interpolation and Boltzmann transport (18 atoms, 10 bands, 168 irreducible k-points): 12 s on 4 vCPUs (Intel Xeon).", "Together these used 31 vCPU-minutes."]}}